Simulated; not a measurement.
{"subject": "A step of wet etching: the Si–N bond of SiF–NH at a corner of the cage Si₄(NH)₆, whose other corners bear H, attacked in water by H₃PO₄, with 3 further water molecules", "context": "The cluster is a free molecule that stands for one site of silicon nitride, with no lattice to hold it. The etchant is met in hot phosphoric acid. Clusters and etchants are crossed systematically, so this needn't be a workable etch, and one step's rate isn't a film's etch rate.", "cluster_smiles": "F[Si:1]12N[SiH]3N[SiH](N[SiH](N3)[NH:2]1)N2", "etchant_smiles": "[OH:3]P(O)(O)=O", "numbered_atoms": "1 is the centre, 2 leaves it, and 3 or an atom like it attacks. Protons on N, O, S and halogens are free to move, so the names are of the starting forms.", "total_charge": 0, "method": {"search": "A learned potential (OrbMol-v2), with a correction for the solvent that we fitted to DFT, searched at random for the complexes, intermediates and saddles, with protons passing directly or by way of the other molecules. It kept only paths on which the named etchant breaks the named bond, though a water may bind the centre too, and which leave the cluster's other bonds whole. So an attack by another of the molecules, on another bond or on a capping group may be faster. Most of that search ran on a quicker network that we taught to copy the potential, which then refined the lowest. All structures are closed shells, so no path by way of radicals, or of the solid's own electrons and holes, was searched.", "structures_and_vibrations": "B3LYP-D4 in PySCF, in a C-PCM continuum of water with SMD's radii (but at least 2 Å for metals), then converged the lowest candidates, followed each saddle downhill to both its ends by relaxations in short steps, and gave the vibrations, by differences of its forces. Its basis is def2-SVP on H to F, and def2-TZVP on heavier atoms without the main groups' f functions, with diffuse functions on N, chalcogens and halogens. Every structure, vibration and energy here is from DFT or beyond. ", "energies": "Final energies are single points by PySCF, in the def2-TZVPD basis with density fitting, in SMD's continuum of water at 25 °C, with SMD18's radii for Br and I and at least 2 Å for each metal. Elements past Kr have def2's scalar-relativistic core potentials, and there is no other relativity, no spin–orbit coupling and no counterpoise correction. The second continuum is C-PCM, with 1.2 times the van der Waals radii (1.32 Å for H, and at least 2.4 Å for metals) and no surface tensions. The values in a vacuum are on the same structures. There most ions with two or more negative charges don't bind their last electrons, which only the basis holds in. CCSD(T) is a composite estimate of its basis limit in a vacuum, with ωB97M-V's solvation energy added: Hartree–Fock in quadruple zeta, MP2's correlation extrapolated from triple and quadruple zeta (both by PySCF), and Psi4's DLPNO-CCSD(T) less its local MP2 in triple zeta, with its normal cut-offs, but for a tight one on pairs and looser ones on triples. The bases are jun-cc-pV(n+d)Z for H, B to F and Al to Cl, cc-pwCVnZ for the d block, and aug-cc-pwCVnZ less its highest diffuse shell for the heavier p block, with core potentials from Cu on. The d block's outer cores and the heavier p block's d shells are correlated, and other cores are frozen. On 14 small reactions of ours, the local approximation was 0.014 eV (0.6% of their mean size) from canonical CCSD(T) on average, and at most 0.04 eV (3%), and bound every complex a little too weakly.", "charges_and_bond_orders": "Charges, Wiberg's bond orders (both in intrinsic atomic orbitals) and frontier levels are ωB97M-V's in SMD. Atoms are numbered by their lines in that point's own structure, and angles are in degrees.", "free_energies": "A free energy adds to each method's energy the zero-point and thermal terms of a rigid rotor and harmonic oscillator, with Grimme's free-rotor entropy for soft modes, at 1 mol/L. Each state is the lowest arrangement that was found for it, with no symmetry number or entropy of conformers, so values are for one bond. Changes of conformer and of hydrogen bonds, the moves of protons away from an intermediate's centre or within the reactants' and products' complexes, and a metal's uptake of water are all taken to be fast.", "barriers_and_rates": "The barrier is the largest rise in free energy along the path, from the separate reactants, their complex, or any intermediate that is reached before that rise's top. B3LYP-D4, with estimated thermal terms, judges which minima off the path are so reached. But where such a minimum seemed deep enough to raise the barrier, and its way in lay within about 30 kJ/mol of that top, ωB97M-V at 25 °C settles it for all methods. Every method's barrier is along the path that is lowest by ωB97M-V, which needn't be its own lowest. Rates are Eyring's, with no tunnelling or recrossing. The continuum is that of pure water at 25 °C at every temperature, which is a rough stand-in for a hot or concentrated bath, and its own entropy is counted in the energy. Bringing molecules together costs a gas's entropy here, so a barrier from the separate reactants probably grows too fast with temperature, by roughly 15 kJ/mol in 100 K, and these rates give no reliable activation energy."}, "known_errors": "These calculations missed their check against measurements, in every method. On 31 measured rates of molecules in water, ωB97M-V's barriers are 13 kJ/mol (17%) off on average, which is over a hundredfold in rate. It orders 49 of 53 clearly different pairs of molecules' rates rightly, but its differences are about as far off as the measured ones are large. Against 19 etch rates of Si, Ge and their compounds, each taken as one site's barrier, it's 27 kJ/mol (30%) off, and orders only 16 of 21 clear pairs rightly, so it doesn't predict selectivities. Its 22 activation energies are 30 kJ/mol (51%) too low on average. No molecule tested an oxidation, fluoride's attack on Si, or any bond of Si or Ge but Si–O, and nothing tested HfO₂, ZrO₂, a low-k film or any III–V compound but AlN. For Si–N bonds, ωB97M-V's barriers are 38 kJ/mol (40%) too low on average against six etch rates of silicon nitride, and they wrongly make it faster than silica in dilute HF. In our own tests, three new searches in place of the one, with an earlier and less thorough way of following them up, moved 102 barriers by 4 kJ/mol (6%) on average, 13 of them by over 10, and by at most 26. Converging and vibrating the structures again in a triple-zeta basis on every atom moved 21 smaller cases' barriers by 1.2 kJ/mol (1.4%) on average, and by at most 4. The forces leave out the grid's response. Adding it, on a finer grid, moved 34 structures' free energies by 0.3 kJ/mol on average (0.4% of a typical barrier), and by at most 3.", "separate_reactants": {"about": "The zero of every level is the cluster alone at 1 mol/L, and the etchant together with its waters at 1 mol/L, each in the continuum.", "cluster": {"centre": "Si2", "centre's_charge": 1.85, "centre's_neighbours": [{"atoms": "Si2–N10", "group": "NH(Si), which leaves", "length_ang": 1.723, "bond_order": 0.77, "charge": -1.21, "hydrogen_bonds_accepted": 0}, {"atoms": "Si2–F1", "group": "F", "length_ang": 1.61, "bond_order": 0.65, "charge": -0.57, "hydrogen_bonds_accepted": 0, "angle_from_the_leaving_atom": 111}, {"atoms": "Si2–N3", "group": "NH(Si)", "length_ang": 1.723, "bond_order": 0.78, "charge": -1.21, "hydrogen_bonds_accepted": 0, "angle_from_the_leaving_atom": 109}, {"atoms": "Si2–N11", "group": "NH(Si)", "length_ang": 1.724, "bond_order": 0.76, "charge": -1.21, "hydrogen_bonds_accepted": 0, "angle_from_the_leaving_atom": 107}], "highest_filled_eV": -9.376, "lowest_empty_eV": 0.74}, "etchant_with_its_waters": {"molecules": "H₃PO₄ + 3 H₂O", "highest_filled_eV": -11.023, "imaginary_modes_counted_as_real_per_cm": ["14i"]}}, "mechanism": "associative: the centre takes a new group, and the bond breaks afterwards", "lowest_path_found": [{"point": "the reactants' complex", "molecules": "Si₄H₁₀N₆F⁺ + H₂PO₄⁻ + 3 H₂O", "free_energy_at_25_C_kJ_per_mol": {"ωB97M-V": 2.5, "PBE0-D3(BJ)": -5.6, "r²SCAN-D4": -2.2, "LC-ωPBE-D3(BJ)": -3.4, "ωB97M-V in C-PCM": 3.9}, "energy_without_thermal_terms_by_ωB97M-V_kJ_per_mol": -61.4, "centre": "Si2", "centre's_charge": 1.86, "centre's_neighbours": [{"atoms": "Si2–N10", "group": "NH(Si), which leaves", "length_ang": 1.732, "bond_order": 0.73, "charge": -1.2, "hydrogen_bonds_accepted": 0}, {"atoms": "Si2–F1", "group": "F", "length_ang": 1.602, "bond_order": 0.66, "charge": -0.56, "hydrogen_bonds_accepted": 0, "angle_from_the_leaving_atom": 109}, {"atoms": "Si2–N3", "group": "NH(Si)", "length_ang": 1.726, "bond_order": 0.75, "charge": -1.21, "hydrogen_bonds_accepted": 0, "angle_from_the_leaving_atom": 109}, {"atoms": "Si2–N11", "group": "NH(Si)", "length_ang": 1.716, "bond_order": 0.79, "charge": -1.2, "hydrogen_bonds_accepted": 0, "angle_from_the_leaving_atom": 107}]}, {"point": "saddle 1", "what": "Between the two ends of its descents, Si2–O12 forms.", "unstable_mode_per_cm": "58i", "that_mode_mostly_changes": ["Si2–O12"], "free_energy_at_25_C_kJ_per_mol": {"ωB97M-V": 24.9, "PBE0-D3(BJ)": 22.3, "r²SCAN-D4": 22.0, "LC-ωPBE-D3(BJ)": 17.6, "ωB97M-V in C-PCM": 34.8}, "energy_without_thermal_terms_by_ωB97M-V_kJ_per_mol": -40.7, "centre": "Si2", "centre's_charge": 1.84, "centre's_neighbours": [{"atoms": "Si2–N10", "group": "NH(Si), which leaves", "length_ang": 1.7, "bond_order": 0.8, "charge": -1.2, "hydrogen_bonds_accepted": 0}, {"atoms": "Si2–F1", "group": "F", "length_ang": 1.594, "bond_order": 0.67, "charge": -0.55, "hydrogen_bonds_accepted": 0, "angle_from_the_leaving_atom": 116}, {"atoms": "Si2–N3", "group": "NH₂(Si)", "length_ang": 1.858, "bond_order": 0.56, "charge": -0.96, "hydrogen_bonds_accepted": 0, "angle_from_the_leaving_atom": 100}, {"atoms": "Si2–N11", "group": "NH(Si)", "length_ang": 1.708, "bond_order": 0.8, "charge": -1.2, "hydrogen_bonds_accepted": 0, "angle_from_the_leaving_atom": 118}, {"atoms": "Si2–O12", "group": "O(P)", "length_ang": 2.609, "bond_order": 0.12, "charge": -1.04, "hydrogen_bonds_accepted": 1, "angle_from_the_leaving_atom": 83}]}, {"point": "intermediate 1", "what": "an adduct", "molecules": "Si₄H₁₂PN₆O₄F + 3 H₂O", "energy_without_thermal_terms_by_ωB97M-V_kJ_per_mol": -87.9, "note": "It's the same molecule as intermediate 2, but for its conformer and any protons away from the centre, with a like group named as the one that leaves. So no saddle need be crossed between them.", "centre": "Si2", "centre's_charge": 1.8, "centre's_neighbours": [{"atoms": "Si2–N10", "group": "NH(Si), which leaves", "length_ang": 1.731, "bond_order": 0.77, "charge": -1.2, "hydrogen_bonds_accepted": 0}, {"atoms": "Si2–F1", "group": "F", "length_ang": 1.624, "bond_order": 0.62, "charge": -0.58, "hydrogen_bonds_accepted": 0, "angle_from_the_leaving_atom": 121}, {"atoms": "Si2–N3", "group": "NH₂(Si)", "length_ang": 2.102, "bond_order": 0.37, "charge": -0.95, "hydrogen_bonds_accepted": 0, "angle_from_the_leaving_atom": 89}, {"atoms": "Si2–N11", "group": "NH(Si)", "length_ang": 1.748, "bond_order": 0.73, "charge": -1.18, "hydrogen_bonds_accepted": 1, "angle_from_the_leaving_atom": 119}, {"atoms": "Si2–O12", "group": "O(P)", "length_ang": 1.787, "bond_order": 0.52, "charge": -0.97, "hydrogen_bonds_accepted": 1, "angle_from_the_leaving_atom": 95}], "imaginary_modes_counted_as_real_per_cm": ["36i"]}, {"point": "intermediate 2", "what": "an adduct", "molecules": "Si₄H₁₂PN₆O₄F + 3 H₂O", "free_energy_at_25_C_kJ_per_mol": {"ωB97M-V": -25.5, "PBE0-D3(BJ)": -28.0, "r²SCAN-D4": -30.1, "LC-ωPBE-D3(BJ)": -35.2, "ωB97M-V in C-PCM": -14.4}, "energy_without_thermal_terms_by_ωB97M-V_kJ_per_mol": -97.8, "note": "It's the same molecule as intermediate 1, but for its conformer and any protons away from the centre, with a like group named as the one that leaves. So no saddle need be crossed between them.", "centre": "Si2", "centre's_charge": 1.81, "centre's_neighbours": [{"atoms": "Si2–N10", "group": "NH₂(Si), which leaves", "length_ang": 2.086, "bond_order": 0.36, "charge": -0.96, "hydrogen_bonds_accepted": 0}, {"atoms": "Si2–F1", "group": "F", "length_ang": 1.701, "bond_order": 0.51, "charge": -0.62, "hydrogen_bonds_accepted": 1, "angle_from_the_leaving_atom": 174}, {"atoms": "Si2–N3", "group": "NH(Si)", "length_ang": 1.756, "bond_order": 0.7, "charge": -1.18, "hydrogen_bonds_accepted": 1, "angle_from_the_leaving_atom": 89}, {"atoms": "Si2–N11", "group": "NH(Si)", "length_ang": 1.741, "bond_order": 0.73, "charge": -1.18, "hydrogen_bonds_accepted": 0, "angle_from_the_leaving_atom": 89}, {"atoms": "Si2–O15", "group": "O(P)", "length_ang": 1.665, "bond_order": 0.69, "charge": -0.97, "hydrogen_bonds_accepted": 0, "angle_from_the_leaving_atom": 82}]}, {"point": "saddle 2", "what": "Between the two ends of its descents, Si2–N10 breaks.", "unstable_mode_per_cm": "95i", "that_mode_mostly_changes": ["Si2–N10"], "free_energy_at_25_C_kJ_per_mol": {"ωB97M-V": -25.8, "PBE0-D3(BJ)": -27.5, "r²SCAN-D4": -31.7, "LC-ωPBE-D3(BJ)": -31.1, "ωB97M-V in C-PCM": -13.0}, "energy_without_thermal_terms_by_ωB97M-V_kJ_per_mol": -103.4, "note": "By ωB97M-V, with the thermal terms, it lies under a neighbouring minimum, and so is no barrier from that side.", "centre": "Si2", "centre's_charge": 1.84, "centre's_neighbours": [{"atoms": "Si2–N10", "group": "NH₂(Si), which leaves", "length_ang": 2.338, "bond_order": 0.23, "charge": -0.98, "hydrogen_bonds_accepted": 0}, {"atoms": "Si2–F1", "group": "F", "length_ang": 1.677, "bond_order": 0.54, "charge": -0.59, "hydrogen_bonds_accepted": 1, "angle_from_the_leaving_atom": 175}, {"atoms": "Si2–N3", "group": "NH(Si)", "length_ang": 1.729, "bond_order": 0.75, "charge": -1.19, "hydrogen_bonds_accepted": 0, "angle_from_the_leaving_atom": 85}, {"atoms": "Si2–N11", "group": "NH(Si)", "length_ang": 1.742, "bond_order": 0.73, "charge": -1.18, "hydrogen_bonds_accepted": 1, "angle_from_the_leaving_atom": 86}, {"atoms": "Si2–O14", "group": "O(P)", "length_ang": 1.639, "bond_order": 0.72, "charge": -0.97, "hydrogen_bonds_accepted": 0, "angle_from_the_leaving_atom": 79}]}, {"point": "the products' complex", "molecules": "Si₄H₁₂PN₆O₄F + 3 H₂O", "free_energy_at_25_C_kJ_per_mol": {"ωB97M-V": -126.4, "PBE0-D3(BJ)": -132.3, "r²SCAN-D4": -137.5, "LC-ωPBE-D3(BJ)": -130.9, "ωB97M-V in C-PCM": -130.1}, "energy_without_thermal_terms_by_ωB97M-V_kJ_per_mol": -194.9, "centre": "Si2", "centre's_charge": 1.9, "centre's_neighbours": [{"atoms": "Si2–N10", "group": "NH₃(Si), which leaves", "length_ang": 4.739, "bond_order": 0, "charge": -0.81, "hydrogen_bonds_accepted": 0}, {"atoms": "Si2–F1", "group": "F", "length_ang": 1.619, "bond_order": 0.61, "charge": -0.59, "hydrogen_bonds_accepted": 0}, {"atoms": "Si2–N3", "group": "NH(Si)", "length_ang": 1.697, "bond_order": 0.81, "charge": -1.21, "hydrogen_bonds_accepted": 0}, {"atoms": "Si2–N11", "group": "NH(Si)", "length_ang": 1.697, "bond_order": 0.82, "charge": -1.21, "hydrogen_bonds_accepted": 0}, {"atoms": "Si2–O16", "group": "O(P)", "length_ang": 1.647, "bond_order": 0.69, "charge": -0.98, "hydrogen_bonds_accepted": 0}]}], "barrier": {"at_25_C_kJ_per_mol": {"ωB97M-V": 24.9, "PBE0-D3(BJ)": 27.9, "r²SCAN-D4": 24.2, "LC-ωPBE-D3(BJ)": 21.0, "ωB97M-V in C-PCM": 34.8}, "range_over_the_methods_kJ_per_mol": 13.8, "that_range_as_percent_of_ωB97M-V's_barrier": 55, "by_ωB97M-V_it_runs": "from the separate reactants to saddle 1", "its_parts_by_ωB97M-V_kJ_per_mol": {"energy_in_a_vacuum": -12.6, "the_continuum": -28.1, "zero_point_energy": 10.3, "thermal_enthalpy": 1.4, "minus_T_times_entropy": 53.9}, "the_same_rise_by_the_structures'_B3LYP-D4_kJ_per_mol": 7.8}, "rates": [{"celsius": 25, "barrier_by_ωB97M-V_kJ_per_mol": 24.9, "log10_of_the_rate_per_second_with_1_mol_per_L_of_etchant": {"ωB97M-V": 8.4, "PBE0-D3(BJ)": 7.9, "r²SCAN-D4": 8.6, "LC-ωPBE-D3(BJ)": 9.1, "ωB97M-V in C-PCM": 6.7}, "log10_of_the_dilute_rate_constant_from_the_separate_reactants_by_ωB97M-V_L_per_mol_s": 8.4}, {"celsius": 80, "barrier_by_ωB97M-V_kJ_per_mol": 35.6, "log10_of_the_rate_per_second_with_1_mol_per_L_of_etchant": {"ωB97M-V": 7.6, "PBE0-D3(BJ)": 8.0, "r²SCAN-D4": 8.0, "LC-ωPBE-D3(BJ)": 8.7, "ωB97M-V in C-PCM": 6.1}}, {"celsius": 160, "barrier_by_ωB97M-V_kJ_per_mol": 51.2, "log10_of_the_rate_per_second_with_1_mol_per_L_of_etchant": {"ωB97M-V": 6.8, "PBE0-D3(BJ)": 7.1, "r²SCAN-D4": 7.1, "LC-ωPBE-D3(BJ)": 7.7, "ωB97M-V in C-PCM": 5.6}}], "another_path": {"mechanism": "associative: the centre takes a new group, and the bond breaks afterwards", "points": ["the reactants' complex", {"point": "saddle 3", "what": "Between the two ends of its descents, Si2–O14 forms.", "unstable_mode_per_cm": "48i", "that_mode_mostly_changes": ["Si2–O14"], "free_energy_at_25_C_kJ_per_mol": {"ωB97M-V": 29.0, "PBE0-D3(BJ)": 21.7, "r²SCAN-D4": 21.1, "LC-ωPBE-D3(BJ)": 22.0, "ωB97M-V in C-PCM": 37.2}, "energy_without_thermal_terms_by_ωB97M-V_kJ_per_mol": -44.5, "centre": "Si2", "centre's_charge": 1.83, "centre's_neighbours": [{"atoms": "Si2–N10", "group": "NH₂(Si), which leaves", "length_ang": 1.89, "bond_order": 0.53, "charge": -0.95, "hydrogen_bonds_accepted": 0}, {"atoms": "Si2–F1", "group": "F", "length_ang": 1.603, "bond_order": 0.66, "charge": -0.56, "hydrogen_bonds_accepted": 0, "angle_from_the_leaving_atom": 95}, {"atoms": "Si2–N3", "group": "NH(Si)", "length_ang": 1.713, "bond_order": 0.79, "charge": -1.2, "hydrogen_bonds_accepted": 0, "angle_from_the_leaving_atom": 99}, {"atoms": "Si2–N11", "group": "NH(Si)", "length_ang": 1.701, "bond_order": 0.81, "charge": -1.21, "hydrogen_bonds_accepted": 0, "angle_from_the_leaving_atom": 99}, {"atoms": "Si2–O14", "group": "OH(P)", "length_ang": 2.387, "bond_order": 0.18, "charge": -0.85, "hydrogen_bonds_accepted": 0, "angle_from_the_leaving_atom": 172}]}, {"point": "intermediate 3", "what": "an adduct", "molecules": "Si₄H₁₂PN₆O₄F + 3 H₂O", "free_energy_at_25_C_kJ_per_mol": {"ωB97M-V": 23.1, "PBE0-D3(BJ)": 13.6, "r²SCAN-D4": 9.9, "LC-ωPBE-D3(BJ)": 13.2, "ωB97M-V in C-PCM": 30.0}, "energy_without_thermal_terms_by_ωB97M-V_kJ_per_mol": -50.5, "centre": "Si2", "centre's_charge": 1.81, "centre's_neighbours": [{"atoms": "Si2–N10", "group": "NH₂(Si), which leaves", "length_ang": 2.005, "bond_order": 0.44, "charge": -0.95, "hydrogen_bonds_accepted": 0}, {"atoms": "Si2–F1", "group": "F", "length_ang": 1.63, "bond_order": 0.61, "charge": -0.58, "hydrogen_bonds_accepted": 0, "angle_from_the_leaving_atom": 85}, {"atoms": "Si2–N3", "group": "NH(Si)", "length_ang": 1.729, "bond_order": 0.77, "charge": -1.2, "hydrogen_bonds_accepted": 0, "angle_from_the_leaving_atom": 93}, {"atoms": "Si2–N11", "group": "NH(Si)", "length_ang": 1.717, "bond_order": 0.79, "charge": -1.21, "hydrogen_bonds_accepted": 0, "angle_from_the_leaving_atom": 93}, {"atoms": "Si2–O14", "group": "OH(P)", "length_ang": 1.931, "bond_order": 0.4, "charge": -0.82, "hydrogen_bonds_accepted": 0, "angle_from_the_leaving_atom": 168}]}, {"point": "saddle 4", "what": "Between the two ends of its descents, Si2–N10 breaks, H30 moves from O14 to O17, H32 moves from O17 to O19 and H36 moves from O19 to O15.", "unstable_mode_per_cm": "408i", "that_mode_mostly_changes": ["O17–H30", "O14–H30"], "free_energy_at_25_C_kJ_per_mol": {"ωB97M-V": 20.7, "PBE0-D3(BJ)": 9.3, "r²SCAN-D4": 3.9, "LC-ωPBE-D3(BJ)": 9.5, "ωB97M-V in C-PCM": 29.4}, "energy_without_thermal_terms_by_ωB97M-V_kJ_per_mol": -48.7, "note": "By ωB97M-V, with the thermal terms, it lies under a neighbouring minimum, and so is no barrier from that side.", "centre": "Si2", "centre's_charge": 1.8, "centre's_neighbours": [{"atoms": "Si2–N10", "group": "NH₂(Si), which leaves", "length_ang": 2.04, "bond_order": 0.41, "charge": -0.95, "hydrogen_bonds_accepted": 0}, {"atoms": "Si2–F1", "group": "F", "length_ang": 1.634, "bond_order": 0.61, "charge": -0.58, "hydrogen_bonds_accepted": 0, "angle_from_the_leaving_atom": 83}, {"atoms": "Si2–N3", "group": "NH(Si)", "length_ang": 1.731, "bond_order": 0.76, "charge": -1.2, "hydrogen_bonds_accepted": 0, "angle_from_the_leaving_atom": 92}, {"atoms": "Si2–N11", "group": "NH(Si)", "length_ang": 1.72, "bond_order": 0.79, "charge": -1.21, "hydrogen_bonds_accepted": 0, "angle_from_the_leaving_atom": 92}, {"atoms": "Si2–O14", "group": "OH(P)", "length_ang": 1.878, "bond_order": 0.44, "charge": -0.85, "hydrogen_bonds_accepted": 0, "angle_from_the_leaving_atom": 167}], "other_changing_bonds": [{"atoms": "O14–H30", "length_ang": 1.146, "bond_order": 0.48}, {"atoms": "O17–H30", "length_ang": 1.291, "bond_order": 0.35}, {"atoms": "O19–H32", "length_ang": 1.641, "bond_order": 0.14}]}, "the products' complex"], "barrier_at_25_C_kJ_per_mol": {"ωB97M-V": 29.0, "PBE0-D3(BJ)": 27.3, "r²SCAN-D4": 23.2, "LC-ωPBE-D3(BJ)": 25.4, "ωB97M-V in C-PCM": 37.2}}, "net_reaction": {"about": "That bond's reaction with the neutral reagent, between separate molecules in the continuum with no explicit water, each at 1 mol/L but for water, which is pure. The form of N[SiH]1N[SiH]2N[SiH](N1)N[Si](F)(OP(=O)(O)O)N2 that is used has NH₃(Si) and O(P) in place of the named form's NH₂(Si) and OH(P), since none was found that is clearly lower by ωB97M-V. Against eight measured equilibria, ωB97M-V's net reactions are 28 kJ/mol (109%) too favourable for the four in which HF replaces a borate's OH, and 6 (47%) off on average for the rest.", "smiles": "F[Si]12N[SiH]3N[SiH](N[SiH](N3)N1)N2 + O=P(O)(O)O >> N[SiH]1N[SiH]2N[SiH](N1)N[Si](F)(OP(=O)(O)O)N2", "free_energy_at_25_C_kJ_per_mol": {"ωB97M-V": -135.8, "PBE0-D3(BJ)": -142.2, "r²SCAN-D4": -147.6, "LC-ωPBE-D3(BJ)": -144.0, "CCSD(T)": -136.6, "ωB97M-V in C-PCM": -125.8}, "energy_without_thermal_terms_by_ωB97M-V_kJ_per_mol": -191.3}, "other_saddles_or_held_points": {"about": "These are the structures' own B3LYP-D4 energies, with no thermal terms, above the reactants' complex. None is on the paths above.", "list": [{"between": ["intermediate 3", "intermediate 2"], "is_a_saddle": true, "energy_kJ_per_mol": 16.7, "changing_bonds_ang": ["O–H 1.22", "O–H 1.21"]}, {"between": ["the reactants' complex", "intermediate 2"], "is_a_saddle": true, "energy_kJ_per_mol": 19.0, "changing_bonds_ang": ["Si–O 2.41", "O–H 1.03", "O–H 1.55"]}]}, "starts_in_the_search": 8676, "series": ["SiR with three bridges to the cage Si₄(NH)₆, in which what changes is the group R on the centre", "SiF–NH at a corner of the cage Si₄(NH)₆, whose other corners bear H with each etchant"], "structures_ang": {"the separate cluster": ["F -3.182 -0.914 0.472", "Si -1.645 -0.491 0.247", "N -1.449 1.211 0.435", "Si 0.210 1.754 0.181", "N 0.699 1.218 -1.409", "Si 0.542 -0.492 -1.682", "N 1.494 -1.268 -0.445", "Si 1.072 -0.870 1.192", "N 1.202 0.872 1.303", "N -0.619 -1.300 1.371", "N -1.114 -0.940 -1.330", "H -2.144 1.780 -0.058", "H 0.301 3.217 0.324", "H 0.364 1.815 -2.169", "H 0.946 -0.889 -3.042", "H 2.503 -1.236 -0.612", "H 1.910 -1.532 2.207", "H 1.172 1.246 2.256", "H -0.931 -1.275 2.346", "H -1.331 -1.907 -1.588"], "the reactants' complex": ["F -3.813 0.034 -0.510", "Si -2.515 -0.706 0.067", "N -1.562 -1.351 -1.220", "Si -0.154 -2.211 -0.719", "N -0.585 -3.392 0.447", "Si -1.532 -2.851 1.804", "N -0.578 -1.626 2.595", "Si -0.152 -0.241 1.674", "N 0.791 -0.958 0.237", "N -1.567 0.429 0.968", "N -2.897 -1.998 1.130", "O 3.421 1.794 0.098", "P 2.230 2.145 -0.739", "O 1.162 2.837 0.220", "O 2.609 3.259 -1.841", "O 1.576 1.034 -1.524", "O 3.558 -0.780 1.087", "O -1.298 2.951 -0.737", "O -0.822 1.165 -2.722", "H -1.390 -0.657 -1.964", "H 0.682 -2.692 -1.824", "H -0.808 -4.317 0.072", "H -1.915 -3.949 2.701", "H 0.148 -1.961 3.234", "H 0.737 0.703 2.353", "H 1.718 -1.290 0.574", "H -1.465 1.369 0.567", "H -3.601 -1.745 1.831", "H 1.046 -0.190 -0.440", "H 0.240 2.937 -0.168", "H 3.092 4.020 -1.479", "H 3.652 -0.706 2.048", "H 3.528 0.155 0.762", "H -1.259 2.405 -1.564", "H -1.641 3.819 -0.996", "H -0.746 1.443 -3.647", "H 0.109 1.124 -2.375"], "saddle 1": ["F -1.975 -1.276 0.219", "Si -0.906 -0.130 -0.073", "N -1.993 1.375 -0.134", "Si -1.096 2.988 -0.419", "N -0.316 2.719 -1.917", "Si 0.726 1.332 -2.001", "N 1.831 1.465 -0.641", "Si 1.134 1.670 0.960", "N 0.076 3.050 0.826", "N 0.114 0.289 1.221", "N -0.264 -0.060 -1.654", "O 0.571 -2.280 -0.110", "P 2.083 -2.398 -0.115", "O 2.739 -1.204 -0.964", "O 2.665 -3.664 -0.656", "O 2.632 -2.118 1.365", "O -3.575 1.165 -2.479", "O -0.769 -3.754 1.707", "O 0.711 -2.024 3.195", "H -2.682 1.255 -0.915", "H -2.101 4.055 -0.401", "H -0.870 2.923 -2.753", "H 1.428 1.210 -3.285", "H 2.607 2.112 -0.819", "H 2.148 1.822 2.011", "H -0.241 3.459 1.709", "H 0.443 -0.451 1.845", "H 0.159 -0.949 -1.932", "H -2.541 1.427 0.735", "H 2.475 -0.275 -0.719", "H 0.110 -2.729 2.845", "H -3.057 0.593 -3.067", "H -4.446 0.740 -2.430", "H -0.410 -4.654 1.708", "H -0.305 -3.291 0.959", "H 0.957 -2.295 4.093", "H 1.936 -2.100 2.085"], "intermediate 1": ["F -2.047 -0.959 0.462", "Si -0.664 -0.217 0.045", "N -1.839 1.526 0.052", "Si -1.096 3.125 -0.376", "N -0.434 2.866 -1.941", "Si 0.593 1.480 -2.082", "N 1.820 1.620 -0.827", "Si 1.270 1.927 0.821", "N 0.202 3.291 0.735", "N 0.355 0.516 1.237", "N -0.342 0.071 -1.649", "O 0.170 -1.797 0.067", "P 1.689 -2.176 0.024", "O 2.469 -1.124 -0.857", "O 1.903 -3.544 -0.499", "O 2.259 -1.935 1.475", "O -2.925 0.407 -2.901", "O -1.135 -3.766 1.701", "O 1.003 -3.252 3.316", "H -2.627 1.315 -0.573", "H -2.093 4.204 -0.312", "H -1.042 3.072 -2.736", "H 1.186 1.335 -3.418", "H 2.602 2.223 -1.106", "H 2.395 2.139 1.743", "H -0.007 3.764 1.617", "H 0.886 -0.157 1.794", "H 0.006 -0.772 -2.111", "H -2.237 1.554 0.997", "H 2.318 -0.136 -0.745", "H 0.174 -3.494 2.829", "H -2.030 0.246 -2.519", "H -3.377 -0.447 -2.829", "H -1.074 -4.638 1.282", "H -0.835 -3.136 1.014", "H 0.717 -2.686 4.050", "H 1.786 -2.444 2.223"], "intermediate 2": ["F 0.285 0.486 -2.537", "Si 0.058 0.118 -0.892", "N -0.936 -1.289 -1.233", "Si -2.466 -1.525 -0.506", "N -3.291 0.161 -0.620", "Si -2.353 1.553 0.237", "N -2.225 0.992 1.846", "Si -1.504 -0.558 2.079", "N -2.320 -1.782 1.175", "N -0.010 -0.370 1.135", "N -0.845 1.568 -0.553", "O 4.202 -0.071 -0.609", "P 3.005 -0.341 -1.468", "O 2.843 -1.712 -2.055", "O 1.698 0.018 -0.621", "O 3.031 0.771 -2.637", "O 1.141 -3.418 -0.703", "O 1.441 1.863 2.256", "O 4.040 1.680 1.426", "H -0.945 -1.503 -2.235", "H -3.333 -2.473 -1.211", "H -4.241 0.098 -0.221", "H -3.149 2.771 0.064", "H -2.911 1.325 2.526", "H -1.332 -0.909 3.493", "H -3.025 -2.358 1.639", "H 4.388 2.523 1.098", "H -0.778 2.263 -1.300", "H 4.105 1.055 0.654", "H 0.554 -1.225 1.175", "H -3.431 0.405 -1.612", "H 1.808 -2.866 -1.177", "H 0.330 -2.879 -0.768", "H 0.575 0.383 1.554", "H 1.037 2.601 1.775", "H 2.377 1.832 1.932", "H 2.176 0.816 -3.106"], "saddle 2": ["F 1.771 1.644 -0.513", "Si 0.715 0.348 -0.385", "N 0.633 -0.053 -2.065", "Si -0.808 -0.207 -2.963", "N -1.837 1.248 -2.361", "Si -2.203 1.223 -0.523", "N -3.002 -0.264 -0.289", "Si -2.202 -1.696 -0.846", "N -1.754 -1.554 -2.513", "N -0.645 -1.528 -0.065", "N -0.647 1.268 0.195", "O 2.083 -1.833 2.710", "P 2.374 -0.529 2.032", "O 1.676 -0.561 0.583", "O 1.972 0.741 2.728", "O 3.930 -0.517 1.679", "O 4.468 1.657 0.228", "O -0.696 -1.952 2.979", "O -0.723 0.859 3.184", "H 1.427 0.297 -2.606", "H -0.624 -0.040 -4.408", "H -2.728 1.272 -2.881", "H -3.010 2.410 -0.228", "H -4.021 -0.253 -0.226", "H -3.000 -2.904 -0.589", "H -2.359 -1.968 -3.224", "H -0.955 0.987 2.245", "H -0.362 2.224 0.429", "H -0.699 -1.582 0.963", "H 0.267 0.864 3.146", "H -1.358 2.129 -2.602", "H 5.048 1.482 -0.530", "H 3.575 1.763 -0.154", "H 0.026 -2.243 -0.358", "H 0.285 -2.028 2.929", "H -0.829 -0.993 3.145", "H 4.211 0.290 1.156"], "the products' complex": ["F 0.443 0.006 3.736", "Si 0.472 0.191 2.128", "N 1.800 1.157 1.700", "Si 1.649 2.500 0.611", "N 0.183 3.317 1.018", "Si -1.251 2.384 0.761", "N -1.385 2.169 -0.958", "Si -0.036 1.879 -1.950", "N 1.386 1.951 -1.014", "N -0.056 0.157 -2.581", "N -0.975 0.862 1.547", "O 2.071 -2.070 -0.307", "P 0.691 -2.169 0.263", "O 0.450 -3.668 0.726", "O -0.452 -1.691 -0.603", "O 0.617 -1.382 1.662", "O -1.936 -3.924 1.839", "O 2.716 -0.460 -2.381", "O -2.775 -1.559 0.740", "H 2.729 0.855 1.995", "H 2.861 3.329 0.729", "H 0.215 3.865 1.879", "H -2.473 3.047 1.248", "H -2.265 2.430 -1.405", "H -0.065 2.669 -3.195", "H 2.146 1.371 -1.388", "H -0.274 -0.540 -1.815", "H 0.891 -0.117 -2.912", "H -0.723 0.006 -3.348", "H -0.455 -3.825 1.143", "H -1.723 0.169 1.421", "H -2.448 -4.676 1.504", "H -2.384 -3.118 1.476", "H 3.377 -0.906 -2.931", "H 2.520 -1.085 -1.634", "H -1.987 -1.583 0.135", "H -3.553 -1.544 0.162"], "saddle 3": ["F 0.844 -0.549 -2.503", "Si 0.273 -0.923 -1.053", "N -1.298 -0.383 -0.635", "Si -2.053 -1.188 0.715", "N -0.856 -1.270 1.995", "Si 0.675 -2.044 1.613", "N 0.236 -3.650 1.101", "Si -0.921 -3.745 -0.153", "N -2.318 -2.844 0.250", "N -0.153 -2.710 -1.499", "N 1.341 -1.215 0.238", "O 0.732 2.949 1.157", "P 1.791 2.236 0.201", "O 0.888 1.372 -0.829", "O 2.494 3.328 -0.554", "O 2.614 1.233 0.952", "O -0.463 2.761 -2.568", "O -0.465 1.392 2.902", "O 1.178 4.895 -2.285", "H -1.423 0.631 -0.639", "H -3.285 -0.503 1.128", "H -1.258 -1.647 2.861", "H 1.605 -2.043 2.750", "H 0.980 -4.352 1.080", "H -1.164 -5.084 -0.700", "H -3.154 -3.043 -0.304", "H 0.712 -3.161 -1.831", "H 1.920 -0.398 0.507", "H -0.776 -2.690 -2.319", "H 0.359 1.923 -1.498", "H 1.691 4.378 -1.605", "H 0.021 3.628 -2.533", "H -1.357 2.950 -2.242", "H 0.064 1.329 3.711", "H -0.559 0.458 2.580", "H 0.806 5.650 -1.804", "H 0.280 2.330 1.812"], "intermediate 3": ["F 0.797 -0.599 -2.497", "Si 0.331 -0.659 -0.936", "N -1.259 -0.170 -0.465", "Si -2.029 -1.001 0.852", "N -0.823 -1.196 2.117", "Si 0.668 -2.021 1.680", "N 0.136 -3.591 1.153", "Si -1.039 -3.568 -0.096", "N -2.397 -2.629 0.369", "N -0.252 -2.528 -1.373", "N 1.362 -1.167 0.340", "O 0.366 2.705 1.004", "P 1.635 2.189 0.213", "O 0.985 1.157 -0.924", "O 2.201 3.331 -0.568", "O 2.527 1.355 1.069", "O 0.149 2.339 -2.973", "O -0.326 1.369 3.109", "O 0.647 4.840 -2.147", "H -1.390 0.842 -0.435", "H -3.215 -0.265 1.317", "H -1.239 -1.623 2.953", "H 1.612 -2.094 2.806", "H 0.836 -4.334 1.101", "H -1.367 -4.887 -0.655", "H -3.253 -2.777 -0.171", "H 0.589 -2.990 -1.738", "H 2.006 -0.424 0.649", "H -0.876 -2.430 -2.184", "H 0.649 1.667 -1.791", "H 1.206 5.367 -2.738", "H 0.235 3.315 -2.789", "H -0.801 2.170 -3.082", "H 0.413 1.316 3.735", "H -0.466 0.434 2.789", "H 1.272 4.392 -1.518", "H 0.110 2.164 1.827"], "saddle 4": ["F 0.766 -0.581 -2.500", "Si 0.330 -0.601 -0.925", "N -1.264 -0.140 -0.434", "Si -2.024 -0.986 0.878", "N -0.808 -1.201 2.130", "Si 0.678 -2.023 1.668", "N 0.135 -3.586 1.134", "Si -1.051 -3.545 -0.106", "N -2.404 -2.608 0.384", "N -0.276 -2.498 -1.372", "N 1.363 -1.152 0.335", "O 0.294 2.658 1.014", "P 1.581 2.186 0.218", "O 0.973 1.164 -0.932", "O 2.121 3.361 -0.537", "O 2.500 1.385 1.081", "O 0.336 2.290 -2.996", "O -0.307 1.341 3.164", "O 0.566 4.775 -2.172", "H -1.400 0.872 -0.393", "H -3.202 -0.252 1.364", "H -1.219 -1.646 2.960", "H 1.632 -2.111 2.785", "H 0.832 -4.332 1.066", "H -1.394 -4.861 -0.665", "H -3.266 -2.749 -0.147", "H 0.564 -2.954 -1.749", "H 2.013 -0.418 0.652", "H -0.903 -2.384 -2.177", "H 0.681 1.698 -1.902", "H 1.111 5.354 -2.727", "H 0.341 3.279 -2.809", "H -0.578 2.055 -3.228", "H 0.459 1.289 3.757", "H -0.448 0.410 2.833", "H 1.189 4.380 -1.502", "H 0.078 2.128 1.853"]}, "run_times": ["search by a learned potential (OrbMol-v2) plus a model of solvation (37 atoms): 1,382 s on 32 vCPUs (AMD EPYC).", "convergence of saddles, with the descents to their ends, by B3LYP-D4 in C-PCM water, in PySCF, 6 runs (37 atoms): 865 to 2,475 s each on 16 vCPUs (AMD EPYC).", "relaxation of the lowest candidates by B3LYP-D4 in C-PCM water, in PySCF, 7 runs (28 to 37 atoms): 365 to 1,611 s each on 16 vCPUs (AMD EPYC, Intel Xeon).", "vibrations by B3LYP-D4 in C-PCM water, in PySCF, 19 runs (28 to 37 atoms): 805 to 1,518 s each on 32 vCPUs (AMD EPYC, Intel Xeon).", "def2-TZVPD single points in PySCF, in four functionals in SMD water, and in ωB97M-V also in C-PCM and a vacuum, 10 runs (37 atoms): 834 to 1,194 s each on 16 vCPUs (AMD EPYC, Intel Xeon).", "search by a learned potential (OrbMol-v2) plus a model of solvation, 3 runs (17 to 28 atoms): 172 to 428 s each on 16 vCPUs (AMD EPYC, Intel Xeon).", "relaxation of the lowest candidates by B3LYP-D4 in C-PCM water, in PySCF (20 atoms): 227 s on 8 vCPUs (AMD EPYC).", "vibrations by B3LYP-D4 in C-PCM water, in PySCF, 2 runs (17 to 20 atoms): 212 to 473 s each on 16 vCPUs (AMD EPYC).", "relaxation of the lowest candidates by B3LYP-D4 in C-PCM water, in PySCF, 2 runs (8 to 17 atoms): 66 to 276 s each on 4 vCPUs (AMD EPYC).", "search by a learned potential (OrbMol-v2) plus a model of solvation (8 atoms): 161 s on 4 vCPUs (AMD EPYC).", "vibrations by B3LYP-D4 in C-PCM water, in PySCF (8 atoms): 79 s on 4 vCPUs (AMD EPYC).", "def2-TZVPD single points in PySCF, in four functionals in SMD water, and in ωB97M-V also in C-PCM and a vacuum, 3 runs (8 to 20 atoms): 177 to 682 s each on 4 vCPUs (AMD EPYC).", "def2-TZVPD single points in PySCF, in four functionals in SMD water, and in ωB97M-V also in C-PCM and a vacuum (28 atoms): 722 s on 8 vCPUs (AMD EPYC)."]}